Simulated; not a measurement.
{"stack_from_the_bottom_up": "W(110) | Rh2Si-terminated RhSi(101)", "subject": "The electrical resistance and the adhesion of a clean, sharp join of two conductors, as at the floor of a via in a chip's wiring.", "series": ["Sharp joins with W(110) (what changes is the other conductor, and with it the match of the lattices)", "Sharp joins with Rh2Si-terminated RhSi(101) (what changes is the other conductor, and with it the match of the lattices)"], "method": {"structure": "Plane-wave PAW r²SCAN in our DFT code, at 0 K, with a smooth cutoff centred on 450 eV and no spin–orbit coupling. The slab has 127 atoms and 78 Å², with vacuum beyond it and a dipole correction. Its crystals share one plane lattice, at which each bulk was relaxed along the normal. Each lead's outer planes keep that bulk's spacing, and the upper ones move as one block. The rest was relaxed with 12 k-points in the plane and 0.2 eV of Gaussian smearing, without spin.", "search": "The learned potentials PET-MAD-XS and PET-MAD proposed forms, in 495 relaxations and short anneals. Those varied each crystal's translation and twin, and the number of each lead's atoms at its face (by whole formula units), which come from or go to its bulk. 2 of 2 independent searches ended within 0.01 J/m² of PET-MAD's lowest. r²SCAN relaxed 7 forms, and the lowest that kept both leads' crystals whole is given, whose start PET-MAD had put 0.01 J/m² over its own. The faces, their terminations and orientation, and the repeat were chosen, and not searched. The interfaces were kept sharp, so mixing and reaction weren't tried.", "resistance": "Landauer transmission at zero bias between two semi-infinite perfect crystals, from plane-wave PAW DFT in our DFT code, in r²SCAN, PBEsol, LAK (the meta-GGA of Lebeda, Aschebrock and Kümmel) and PBEsol+SOC (with spin–orbit coupling), all on one structure. The junction's potential comes from a slab of 242 atoms, with about 15 Å or more of each crystal, k-points that span 38 Å or more, a Gaussian smearing of 0.1 eV and no search for lower electronic states. Each crystal's potential comes from a bulk run of its own. The plane waves fade out smoothly around 450 eV in r²SCAN, 360 eV in PBEsol, 570 eV in LAK and 360 eV in PBEsol+SOC. The conductance per area, G, is averaged over the electrons' energies at 300 K, with the atoms at rest, and is summed over 62 inequivalent k-points in r²SCAN, on a fixed mesh of 12×10. With G₁ and G₂ the perfect crystals' ballistic conductances, the specific resistance is 1/G − (1/G₁ + 1/G₂)/2, a formula that takes the arriving electrons' directions to be randomised. 1 fΩ m² is 10⁻¹⁵ Ω m².", "adhesion": "The work of adhesion parts two materials. A bare lead is left with a perfect, pure face, for which any atoms come from or go to its bulk. Each half keeps the stack's plane lattice, and was shaken and relaxed by r²SCAN, with no search for reconstructions. The energies are single points with 24 k-points and 0.15 eV of smearing, extrapolated to none, each with a search for lower electronic states, which tries other magnetic orders in r²SCAN only. PBEsol and RPBE use r²SCAN's structures, scaled evenly to their own mean volume of the two leads."}, "checks_and_errors": {"resistance": "This method missed its lab check. On sharp joins of 27 pairs of elemental metals, the main method differed from the resistances measured in cold, mostly sputtered multilayers by a factor of 1.8 on average, with 16 too high, and several off by over threefold. A magnet counted by a quarter of the sum of its two spins' resistances. Without the 4 pairs that mix most in those samples the mean factor was 1.6. Where two pairs' measurements differ by over 75%, it ordered them rightly 83% of the time. Through a layer of h-BN it was many orders of magnitude under the one measurement, whose transferred sheet may not have been in clean contact. We found no usable measurement for a conducting liner, a residue or a compound's join. As a second code, SIESTA with TBtrans repeated 88 of our smaller junctions in PBEsol, on the same structures and by the same formula. Of those, 53 had a liner or residue, and 81 were drawn at random. It gave no result on 2 more. It hadn't finished 2 more. Our DFT code's whole resistance differed from SIESTA's by a median 1.9%, and by at most 17%.", "adhesion": "Works of adhesion missed our lab check, on 12 similar pairs, nearly all with Cu. Clean cells at 0 K differed from the measurements, most of which were made hot, by 99% of their size on average (10 too high).", "our_tests_of_these_stacks": "In 12 stacks, longer leads with refined k-points moved the resistance by under 4%, but by 9% through graphene. In eight, denser k-points moved the work by under 1%. Relaxing 4 Å more of each lead moved the work by up to 3%, and the resistance by up to 4% in six joins and by 5, 9 and 21% through three crystalline films. In 12 joins drawn at random, a search of twice the effort from another seed found a form over 0.01 J/m² lower once, by 0.02 J/m². Another orientation can change both values far more. ", "limits": "A real join is often rough, mixed or contaminated. A small repeat has no widely spaced misfit dislocations, and fixes the crystals' orientation and strain."}, "layers_in_r²SCAN": {"lower W": {"crystal": "bcc", "surface_cells": 11, "principal_strains_in_the_plane_percent": [2.2, -2.0], "strain_along_the_normal_percent": -0.1}, "upper RhSi": {"crystal": "MnP type", "axes_of_its_indices_A": [5.5, 3.1, 6.4], "surface_cells": 3, "principal_strains_in_the_plane_percent": [2.0, -2.1], "strain_along_the_normal_percent": 0.1, "least_angle_between_its_closest_rows_and_those_of_the_crystal_below_deg": 4}, "atoms_added_to_the_lower_and_the_upper_lead's_perfect_face": [0, 0]}, "resistance": {"by_method": {"r²SCAN": {"specific_resistance_fOhm_m2": 5.68, "conductance_per_fOhm_m2": 0.1135, "perfect_crystal's_ballistic_conductance_per_fOhm_m2": {"lower W": 0.795, "upper RhSi": 0.199}, "percent_of_channels_reflected": {"lower W": 85.7, "upper RhSi": 43.1}, "percent_that_must_reflect_for_want_of_a_channel_at_the_same_wavevector_of_this_cell": {"lower W": 75.0, "upper RhSi": 0.0}, "change_in_the_resistance_on_every_other_k_point_percent": -2.2}, "PBEsol": {"specific_resistance_fOhm_m2": 5.46, "conductance_per_fOhm_m2": 0.1178, "perfect_crystal's_ballistic_conductance_per_fOhm_m2": {"lower W": 0.892, "upper RhSi": 0.202}, "percent_of_channels_reflected": {"lower W": 86.8, "upper RhSi": 41.8}, "percent_that_must_reflect_for_want_of_a_channel_at_the_same_wavevector_of_this_cell": {"lower W": 78.0, "upper RhSi": 1.0}, "change_in_the_resistance_on_every_other_k_point_percent": -0.7}, "LAK": {"specific_resistance_fOhm_m2": 6.03, "conductance_per_fOhm_m2": 0.1072, "perfect_crystal's_ballistic_conductance_per_fOhm_m2": {"lower W": 0.702, "upper RhSi": 0.194}, "percent_of_channels_reflected": {"lower W": 84.7, "upper RhSi": 44.7}, "percent_that_must_reflect_for_want_of_a_channel_at_the_same_wavevector_of_this_cell": {"lower W": 72.0, "upper RhSi": 0.0}, "change_in_the_resistance_on_every_other_k_point_percent": -1.3}, "PBEsol+SOC": {"specific_resistance_fOhm_m2": 5.76, "conductance_per_fOhm_m2": 0.1121, "perfect_crystal's_ballistic_conductance_per_fOhm_m2": {"lower W": 0.747, "upper RhSi": 0.201}, "percent_of_channels_reflected": {"lower W": 85.0, "upper RhSi": 44.1}, "percent_that_must_reflect_for_want_of_a_channel_at_the_same_wavevector_of_this_cell": {"lower W": 73.0, "upper RhSi": 1.0}, "change_in_the_resistance_on_every_other_k_point_percent": 2.0}}, "range_across_methods_as_percent_of_their_mean": 10.0, "what_it_adds_to_a_via_of_10_by_10_nm_in_r²SCAN_ohm": 56.8, "specific_resistance_if_the_join_scattered_every_electron_at_random_from_r²SCAN's_leads_fOhm_m2": 3.14}, "adhesion": {"lower W | upper RhSi": {"work_of_adhesion_J_m2": {"r²SCAN": 3.92, "PBEsol": 4.2, "RPBE": 3.28}, "work_functions_of_the_parted_faces_in_r²SCAN_eV": {"lower half": 4.84, "upper half": 4.44}}}, "the_last_work_in_two_codes_by_r²SCAN_on_the_relaxation's_k_points_J_m2": {"VASP": 3.94, "our DFT code": 3.92}, "other_low_forms": [{"r²SCAN_energy_over_the_given_form_J_m2": 0.04, "r²SCAN_specific_resistance_fOhm_m2": 6.93, "doubts": ["Some of these results are doubtful; see the notes after them."], "notes_on_the_results": {"doubts": ["In r²SCAN: a crystal's potential in the slab strays from its bulk's by over 0.15 eV somewhere, so the slab may be too short.", "In r²SCAN: a crystal has few channels. "]}}], "with_copper_for_comparison": {"Cu(111) | W(110)": {"specific_resistance_fOhm_m2": {"r²SCAN": 3.02, "PBEsol": 2.52, "LAK": 4.1, "PBEsol+SOC": 2.96}, "work_of_adhesion_J_m2": {"r²SCAN": 3.84, "PBEsol": 4.06, "RPBE": 3.1}}, "Cu(111) | Rh2Si-terminated RhSi(101)": {"specific_resistance_fOhm_m2": {"r²SCAN": 5.34, "PBEsol": 5.37, "LAK": 5.42}, "work_of_adhesion_J_m2": {"r²SCAN": 2.67, "PBEsol": 2.89, "RPBE": 1.96}}}, "bonds_and_charges_in_r²SCAN": {"lower W | upper RhSi": {"about": "The upper RhSi's first layer here also takes in atoms from beneath its outermost ones, and the spacing counts from the mean height of them all.", "their_ranges_of_heights_A": [0.33, 0.68], "pairs_of_the_two_materials": {"W-Si": {"shortest_A": 2.58, "within_3.07_A": {"per_nm2": 19.2, "mean_A": 2.71}}, "W-Rh": {"shortest_A": 2.53, "within_3.44_A": {"per_nm2": 26.8, "mean_A": 2.94}}}, "atoms_at_the_interface": {"lower W": {"W": {"atoms": 11, "mean_bader_charge_e": 0.18}}, "upper RhSi": {"Rh": {"atoms": 6, "mean_bader_charge_e": -0.98}, "Si": {"atoms": 6, "mean_bader_charge_e": 0.38}}}}, "the leads' deeper relaxed planes": {"lower W": {"W": {"atoms": 22, "mean_bader_charge_e": 0.02}}, "upper RhSi": {"Si": {"atoms": 12, "mean_bader_charge_e": 0.89}, "Rh": {"atoms": 12, "mean_bader_charge_e": -0.79}}}, "net_bader_charge_e_per_nm2": {"lower W": 2.9, "upper RhSi": -2.9}}, "notes": ["In r²SCAN and LAK: a crystal's potential in the slab strays from its bulk's by over 0.15 eV somewhere, so the slab may be too short.", "In r²SCAN and LAK: a crystal has few channels. "], "structure": {"about": "The relaxed slab. Its first 22 atoms and its next 36 are perfect crystal, which the lower and the upper lead continue.", "cell_A": [[8.3424, 0.0, 0.0], [0.3049, 9.3784, 0.0], [0.0, 0.0, 36.0]], "atoms_A": [["W", 6.123, 1.705, 8.739], ["W", 6.964, 4.263, 8.739], ["W", 7.806, 6.821, 8.739], ["W", 0.0, 0.0, 8.739], ["W", 0.842, 2.558, 8.739], ["W", 1.683, 5.115, 8.739], ["W", 2.525, 7.673, 8.739], ["W", 3.061, 0.853, 8.739], ["W", 3.903, 3.41, 8.739], ["W", 4.744, 5.968, 8.739], ["W", 5.586, 8.526, 8.739], ["W", 7.653, 2.131, 6.5], ["W", 0.152, 4.689, 6.5], ["W", 0.994, 7.247, 6.5], ["W", 1.531, 0.426, 6.5], ["W", 2.372, 2.984, 6.5], ["W", 3.214, 5.542, 6.5], ["W", 4.055, 8.1, 6.5], ["W", 4.592, 1.279, 6.5], ["W", 5.434, 3.837, 6.5], ["W", 6.275, 6.394, 6.5], ["W", 7.117, 8.952, 6.5], ["Si", 6.149, 6.431, 23.492], ["Si", 5.946, 0.179, 23.492], ["Si", 6.047, 3.305, 23.492], ["Si", 2.534, 6.459, 23.977], ["Si", 2.33, 0.207, 23.977], ["Si", 2.432, 3.333, 23.977], ["Rh", 4.288, 4.866, 24.208], ["Rh", 4.39, 7.992, 24.208], ["Rh", 4.187, 1.74, 24.208], ["Rh", 8.488, 6.437, 24.227], ["Rh", 8.284, 0.185, 24.227], ["Rh", 8.386, 3.311, 24.227], ["Rh", 2.034, 4.868, 25.903], ["Rh", 2.136, 7.994, 25.903], ["Rh", 1.932, 1.741, 25.903], ["Rh", 6.234, 6.439, 25.922], ["Rh", 6.03, 0.186, 25.922], ["Rh", 6.132, 3.313, 25.922], ["Si", 7.988, 4.845, 26.153], ["Si", 8.09, 7.972, 26.153], ["Si", 7.886, 1.719, 26.153], ["Si", 4.373, 4.874, 26.638], ["Si", 4.474, 8.0, 26.638], ["Si", 4.271, 1.747, 26.638], ["Si", 2.544, 6.416, 27.68], ["Si", 2.34, 0.164, 27.68], ["Si", 2.442, 3.29, 27.68], ["Si", 7.271, 6.444, 28.166], ["Si", 7.067, 0.192, 28.166], ["Si", 7.169, 3.318, 28.166], ["Rh", 0.683, 4.851, 28.396], ["Rh", 0.785, 7.977, 28.396], ["Rh", 0.581, 1.725, 28.396], ["Rh", 4.882, 6.422, 28.416], ["Rh", 4.679, 0.17, 28.416], ["Rh", 4.781, 3.296, 28.416], ["W", 1.569, 0.387, 15.419], ["W", 2.402, 2.984, 15.612], ["W", 3.203, 5.574, 15.652], ["W", 4.082, 8.116, 15.408], ["W", 4.628, 1.274, 15.386], ["W", 5.403, 3.853, 15.364], ["W", 6.216, 6.362, 15.384], ["W", 7.121, 8.937, 15.509], ["W", 7.669, 2.149, 15.379], ["W", 8.45, 4.703, 15.321], ["W", 1.018, 7.213, 15.47], ["W", 3.061, 0.856, 13.234], ["W", 3.875, 3.428, 13.239], ["W", 4.714, 5.977, 13.197], ["W", 5.604, 8.519, 13.2], ["W", 6.127, 1.699, 13.205], ["W", 6.948, 4.271, 13.167], ["W", 7.794, 6.831, 13.202], ["W", 0.014, -0.007, 13.229], ["W", 0.858, 2.559, 13.235], ["W", 1.691, 5.112, 13.23], ["W", 2.528, 7.649, 13.223], ["W", 4.592, 1.283, 10.984], ["W", 5.427, 3.835, 10.98], ["W", 6.276, 6.395, 10.971], ["W", 7.115, 8.955, 10.979], ["W", 7.66, 2.131, 10.981], ["W", 0.158, 4.689, 10.979], ["W", 0.996, 7.245, 10.988], ["W", 1.529, 0.422, 10.988], ["W", 2.371, 2.982, 10.987], ["W", 3.214, 5.543, 10.979], ["W", 4.052, 8.107, 10.978], ["Rh", 1.087, 4.754, 17.652], ["Rh", 2.71, 8.033, 17.737], ["Rh", 0.787, 1.762, 17.665], ["Rh", 7.214, 6.72, 17.764], ["Rh", 5.376, 9.129, 17.734], ["Rh", 4.875, 2.765, 17.709], ["Si", 6.92, 4.32, 17.43], ["Si", 0.372, 8.644, 17.533], ["Si", 6.783, 1.353, 17.666], ["Si", 3.397, 4.629, 18.114], ["Si", 4.75, 6.687, 17.626], ["Si", 3.089, 1.054, 17.543], ["Si", 1.43, 6.509, 19.222], ["Si", 1.348, 0.184, 19.416], ["Si", 1.438, 3.219, 19.401], ["Si", 6.202, 6.52, 19.895], ["Si", 5.958, 0.189, 19.919], ["Si", 6.035, 3.274, 19.795], ["Rh", 7.865, 4.787, 19.911], ["Rh", 8.13, 8.131, 20.05], ["Rh", 7.799, 1.719, 20.062], ["Rh", 3.796, 6.389, 19.918], ["Rh", 3.579, 0.185, 20.1], ["Rh", 3.679, 3.325, 20.176], ["Rh", 5.666, 4.916, 21.7], ["Rh", 5.734, 7.988, 21.723], ["Rh", 5.544, 1.756, 21.737], ["Rh", 1.49, 6.405, 21.686], ["Rh", 1.311, 0.209, 21.782], ["Rh", 1.369, 3.338, 21.767], ["Si", 3.275, 4.875, 21.932], ["Si", 3.344, 7.957, 21.909], ["Si", 3.157, 1.724, 21.952], ["Si", 7.975, 4.893, 22.41], ["Si", 8.104, 8.01, 22.459], ["Si", 7.873, 1.765, 22.472]]}, "run_times": ["r²SCAN relaxation of a bulk crystal, in our DFT code (1 atoms): 5 s on 8 vCPUs (AMD EPYC).", "r²SCAN relaxation of a bulk crystal, in our DFT code (8 atoms): 17 s on 16 vCPUs (AMD EPYC).", "r²SCAN relaxation of the bulk crystals on their common plane lattice, in our DFT code (8 atoms): 196 s on 16 vCPUs (Intel Xeon).", "search for the stack's forms with the learned potentials PET-MAD-XS and PET-MAD, 2 runs (127 atoms): 1,359 to 1,722 s each on 16 vCPUs (AMD EPYC, Intel Xeon).", "r²SCAN relaxation of the stack, in our DFT code, 7 runs (125 to 129 atoms): 567 to 1,519 s each on 16 vCPUs (AMD EPYC, Intel Xeon).", "r²SCAN single point of a strained bulk crystal, in our DFT code, 2 runs (1 to 8 atoms): 95 to 355 s each on 16 vCPUs (Intel Xeon).", "r²SCAN single point, in our DFT code, 2 runs (127 atoms): 1,703 to 2,091 s each on 32 vCPUs (Intel Xeon).", "r²SCAN relaxation of one of the parted halves, in our DFT code, 2 runs (55 to 72 atoms): 95 to 158 s each on 16 vCPUs (AMD EPYC, Intel Xeon).", "r²SCAN single point, in our DFT code, 2 runs (55 to 72 atoms): 588 to 2,230 s each on 16 vCPUs (AMD EPYC 9R45, Intel Xeon).", "PBEsol relaxation of a bulk crystal, in our DFT code (1 atoms): 4 s on 8 vCPUs (AMD EPYC).", "PBEsol relaxation of a bulk crystal, in our DFT code (8 atoms): 24 s on 16 vCPUs (AMD EPYC).", "PBEsol single point, in our DFT code, 2 runs (55 to 72 atoms): 404 to 430 s each on 16 vCPUs (AMD EPYC, Intel Xeon).", "RPBE relaxation of a bulk crystal, in our DFT code (1 atoms): 5 s on 8 vCPUs (AMD EPYC).", "RPBE relaxation of a bulk crystal, in our DFT code (8 atoms): 48 s on 16 vCPUs (Intel Xeon).", "RPBE single point, in our DFT code, 2 runs (55 to 72 atoms): 553 to 965 s each on 16 vCPUs (Intel Xeon).", "PBEsol single point, in our DFT code (127 atoms): 964 s on 32 vCPUs (AMD EPYC).", "RPBE single point, in our DFT code (127 atoms): 541 s on 32 vCPUs (AMD EPYC).", "r²SCAN transmission in our DFT code, 2 runs (242 atoms): 113 to 117 s each on one H100.", "PBEsol transmission in our DFT code (242 atoms): 113 s on one H100.", "LAK transmission in our DFT code (242 atoms): 171 s on one H100.", "PBEsol+SOC transmission in our DFT code (242 atoms): 662 s on one H100."]}